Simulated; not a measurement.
{"formula": "MgZrCu2", "space_group": "P6_3/mmc", "property": "relaxed structure and formation energy", "method": {"name": "r²SCAN", "program": "dft", "known_error": "On alloys and other crystals with few anions or none in our tests, it missed measured formation enthalpies by 0.05 eV per atom and volumes by 1.5% on average. Its competing phases and elements may have used any of our builds. Put on one zero, their energies agreed within 0.13 meV per atom in nine of ten, but about one magnetic run in fifty ended in another state."}, "notes": ["A learned potential took the relaxation's first steps, and DFT finished it. No distortion of lower symmetry was looked for, except any that an order of spins or orbitals brings, so the crystal may be unstable against one.", "The hull is built from a list of measured and predicted phases of these elements, in the same method. Most of those were relaxed by a learned potential and then loosely by DFT, which in a few left the potential's cell as it was.", "In our tests the cohesive energies of 22 transition metals missed by 0.4 eV per atom on average, and a compound carries its elements' errors in proportion.", "The states at the Fermi level are averaged over about 0.1 eV.", "The formation energy is relative to hcp Mg, ω-Zr (lower in r²SCAN than its usual form) and fcc Cu."], "values": {"formation_energy_eV_per_atom": -0.147, "energy_above_hull_meV_per_atom": 35, "cohesive_energy_eV_per_atom": 3.94, "band_gap_eV": 0.0, "states_at_fermi_level_per_eV_per_atom": 0.52, "unenhanced_sommerfeld_coefficient_mJ_per_K2_per_mol_of_atoms": 1.23, "density_g_per_cm3": 6.15, "volume_Å3_per_atom": 16.37, "magnetic_order": "none", "dimensions_of_bonding": 3, "is_polar": false, "nearest_neighbours_Å": {"Cu–Cu": 2.49, "Mg–Cu": 2.64, "Zr–Cu": 2.66}, "neighbours": {"Mg": "6 Cu at 2.64 Å and 6 Zr at 3.20 Å", "Zr": "8 Cu (2 at 2.66 and 6 at 2.83 Å) and 6 Mg at 3.20 Å", "Cu": "4 Cu (1 at 2.49 and 3 at 2.91 Å), 3 Mg at 2.64 Å and 4 Zr (1 at 2.66 and 3 at 2.83 Å)"}, "shortest_distances_of_other_pairs_Å": {"Mg–Mg": 3.9}, "lowest_mixture_of_other_formulas": [{"formula": "Zr7Cu10", "space_group": "Cmce", "share_of_atoms": 0.572, "formation_energy_eV_per_atom": -0.183, "structure_is_from": "the Materials Project"}, {"formula": "Mg2Cu", "space_group": "Fddd", "share_of_atoms": 0.375, "formation_energy_eV_per_atom": -0.095, "structure_is_from": "the Materials Project"}, {"formula": "Zr3Cu8", "space_group": "Pnma", "share_of_atoms": 0.053, "formation_energy_eV_per_atom": -0.181, "structure_is_from": "the Materials Project"}], "energy_above_that_mixture_meV_per_atom": 3}, "structure": {"cell": {"a": 4.4, "c": 7.808}, "sites": [["Mg", "2a", 0, 0, 0], ["Zr", "2c", "1/3", "2/3", 0.25], ["Cu", "4f", "1/3", "2/3", 0.5908]], "relaxed_in": "r²SCAN", "before_relaxation": {"source": "a calculated one from the Open Quantum Materials Database", "space_group": "P6_3/mmc", "cell": {"a": 4.416, "c": 7.859}, "sites": [["Mg", "2a", 0, 0, 0], ["Zr", "2c", "1/3", "2/3", 0.25], ["Cu", "4f", "1/3", "2/3", 0.5909]]}}, "notes_on_the_results": {"notes": ["The crystal lies 35 meV per atom above another structure of this formula, one built by analogy with a form of ZrCu₂Zn, in space group Fm-3m. That structure has a formation energy of −0.182 eV per atom and 16.0 Å³ per atom, and is listed with 4 atoms in its primitive cell. On its own mesh of k-points, that structure's gap is zero in r²SCAN.", "No lower state came from starting with parallel or opposed spins. The first, coarse run had moments, which died in the relaxation."]}, "run_times": {"relaxation_and_ground_state": ["The learned potential PET-MAD, first guess at the structure, which DFT may not use (8 atoms): 12 s on 4 vCPUs (Intel Xeon).", "r²SCAN single point, 8 runs (8 atoms): from 6 s (320 k-points, light settings) to 12 s (320 k-points, spin-polarised, light settings) on 4 vCPUs, summing to 74 s.", "r²SCAN single point, 3 runs (16 atoms, spin-polarised, light settings): from 9 s (160 k-points) to 15 s (192 k-points) on 16 vCPUs (AMD EPYC), summing to 37 s.", "r²SCAN relaxation, 2 runs (8 atoms, 405 k-points, spin-polarised, 5 steps): 10 to 12 s each on 16 vCPUs (AMD EPYC).", "r²SCAN single point with band energies (8 atoms, 405 k-points, bands at 155 k-points): 15 s on 4 vCPUs (AMD EPYC).", "Together these used 22 vCPU-minutes."]}}